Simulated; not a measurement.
{"material": "ZnO with Si on 2.08% of the cation sites and compensating vacancies on 2.08% of the cation sites, stress-free", "series": ["ZnO with 1 X on cation sites and 1 cation vacancy, in a cell of 48 formula units, stress-free: the element X changes", "ZnO with n Si on cation sites and n cation vacancies, in a cell of 48 formula units, stress-free: the number n changes"], "method": "Plane-wave PAW DFT in our DFT code, with static nuclei, in a neutral periodic cell of 48 formula units, Zn46SiO48. Structures were searched with the learned potential PET-MAD, which also proposed the steps, and relaxed on r²SCAN+rVV10's forces at the k-point (¼, ¼, ¼). Values in r²SCAN, PBEsol and LDA are each relaxed again in that functional, on its own lattice, and HSE06's are single points on the r²SCAN+rVV10 structures. Energies, gaps and charges are taken on four k-points that include Γ, after a search for lower electronic states, which also tries spin in the main method, and in the others if the gap is narrow. A gap is between the last filled and the first empty level there, a defect's included. The smooth cutoff is centred at 570 eV, or 510 eV in HSE06. The cell's size and c/a are free, and it keeps its hexagonal shape. The cations are in one fixed quasi-random arrangement. Coordinations are Hoppe's effective ones, with their weighted bond lengths. The dopants' and vacancies' sites aren't searched again in the reversed state, so it can differ in energy. Uniform reversal is a climbing elastic band on which the columns of atoms along c are held in step. The atoms are otherwise free. A barrier is its top over the starting state. That top wasn't tested for a second unstable direction, so a lower way may lie beside it. The polarisation is half the charge that a reversal moves along c, by Berry phases. Those phases, and the images' and the reversed state's energies, are at (¼, ¼, ¼). The steepest slope is the field along c at which the band's own path would run downhill throughout. Nothing is relaxed in a field, so it only estimates the intrinsic coercive field. Real films switch by nuclei and moving walls, at lower fields. The free path holds no atoms, and its barrier depends on the cell's size. It was searched with PET-MAD, on which its way between the saddles rests. The other methods have only the saddle that is highest in the main one.", "known_errors": ["The checks against measurements give mean differences, for r²SCAN+rVV10 unless another method is named. Our marks were set beforehand. A value's is in brackets, and changes between compositions or stresses have to be within 50% of their size, with 80% going the right way.", "The polarisation, against the remanent one of AlScN, AlBN, AlYN, AlGdN, GaScN and ZnMgO films: 7% off on 15 values (mark 10%); the changes are 37% off; 6 of 6 go the right way. This met our marks.", "The steepest slope of a uniform reversal's energy against its polarisation, in stress-free cells, against alloy films' coercive fields: 4.0 times as large on 9 values (mark 50%). This missed our marks. In clamped AlScN it's 6 times. Films switch by nuclei and moving walls.", "That slope's relative changes, against those of coercive fields: the changes are 39% off; 12 of 14 go the right way. This met our marks.", "Barriers have no measured values. Other dopants weren't checked, nor the effects of vacancies.", "VASP's r²SCAN+rVV10 differs by 1% on 6 barriers (of 228 meV per formula unit on average).", "In undoped crystals, on 24 barriers (of 409 meV per formula unit on average), the differences from the RPA are 3% for r²SCAN+rVV10, 4% for r²SCAN, 8% for PBEsol, 4% for LDA and 2% for HSE06.", "The free path is searched twice, the second time harder, and the lower sound one is kept. ", "Our DFT code warns that the Berry phases' mesh is coarse, but 2×2×4 k-points changed 7 polarisations by 0.2% at most.", "Another quasi-random arrangement of the dopants changed 12 uniform barriers by 4% on average, and 19 meV per formula unit at most."], "starting_state": {"r²SCAN+rVV10": {"a_A": 3.223, "c_A": 5.183, "c_over_a": 1.608, "mean_u": 0.38, "least_and_most_buckling_of_a_column_A": [0.5, 0.78], "volume_per_cation_site_A3": 23.32, "by_element": {"Zn": {"coordination": 3.9, "bond_A": 1.964, "bader_charge_e": 1.29}, "Si": {"coordination": 4.0, "bond_A": 1.653, "bader_charge_e": 3.3}, "O": {"coordination": 3.8, "bond_A": 1.943, "bader_charge_e": -1.31}}}, "gap_eV": {"r²SCAN+rVV10": 1.16, "HSE06": 2.46}}, "uniform_reversal": {"by the layered hexagonal structure": {"motion": "Each buckled layer flattens, and buckles the other way.", "barrier_meV_per_formula_unit": {"r²SCAN+rVV10": 99.3, "r²SCAN": 110.5, "PBEsol": 110.5, "LDA": 111.2, "HSE06": 122.1}, "polarisation_uC_per_cm2": {"r²SCAN+rVV10": 85.4, "r²SCAN": 84.8, "PBEsol": 85.6, "LDA": 88.2}, "steepest_slope_as_a_field_there_and_back_MV_per_cm": {"r²SCAN+rVV10": [17.3, 17.3], "r²SCAN": [18.7, 18.9], "PBEsol": [18.8, 18.9], "LDA": [19.3, 19.3]}, "reversed_state's_energy_meV_per_formula_unit": {"r²SCAN+rVV10": 0.0, "r²SCAN": 0.0, "PBEsol": 0.0, "LDA": 0.0}, "r²SCAN+rVV10": {"anions'_mean_travel_against_the_cations_A": 1.248, "effective_charge_of_an_anion_over_that_travel_e": -1.99, "images": {"charge_switched_uC_per_cm2": [0.0, 6.0, 13.7, 23.9, 37.9, 57.9, 83.0, 110.7, 132.1, 146.9, 157.1, 164.7, 170.8], "energy_meV_per_formula_unit": [0.0, 6.5, 24.3, 49.4, 76.5, 96.0, 99.7, 96.9, 77.6, 49.4, 24.3, 6.6, 0.0], "largest_force_left_eV_per_A": 0.03}}, "top": {"r²SCAN+rVV10": {"a_A": 3.409, "c_A": 4.429, "c_over_a": 1.299, "mean_u": 0.497, "least_and_most_buckling_of_a_column_A": [0.01, 0.02], "volume_per_cation_site_A3": 22.29, "by_element": {"Zn": {"coordination": 4.4, "bond_A": 2.019, "bader_charge_e": 1.31}, "Si": {"coordination": 4.5, "bond_A": 1.725, "bader_charge_e": 3.29}, "O": {"coordination": 4.2, "bond_A": 2.0, "bader_charge_e": -1.33}}}, "gap_eV": {"r²SCAN+rVV10": 1.18, "HSE06": 2.49}}}}, "lowest_free_path_found": {"search": "PET-MAD relaxed 10 paths, towards 1 reversed state. The one that was kept, by its r²SCAN+rVV10 top, began as the route by the layered hexagonal structure, taken by single columns. It has 21 high summits in PET-MAD, of which r²SCAN+rVV10 refined 1.", "barrier_meV_per_formula_unit": {"r²SCAN+rVV10": 59.2, "r²SCAN": 54.4, "PBEsol": 52.3, "LDA": 59.3, "HSE06": 48.1}, "r²SCAN+rVV10": {"barrier_eV_per_cell": 2.84, "barrier_over_the_lowest_uniform_one": 0.6, "columns_at_the_top": {"under a fifth of the way": 10, "on their way": 2, "over four fifths of the way": 12}}, "top": {"r²SCAN+rVV10": {"a_A": 3.249, "c_A": 5.204, "c_over_a": 1.602, "mean_u": 0.5141, "least_and_most_buckling_of_a_column_A": [-0.76, 0.66], "volume_per_cation_site_A3": 23.78, "by_element": {"Zn": {"coordination": 3.9, "bond_A": 1.962, "bader_charge_e": 1.29}, "Si": {"coordination": 4.0, "bond_A": 1.653, "bader_charge_e": 3.29}, "O": {"coordination": 3.7, "bond_A": 1.94, "bader_charge_e": -1.31}}}, "gap_eV": {"r²SCAN+rVV10": 1.22, "HSE06": 2.53}}}, "changes": {"from": "ZnO, stress-free", "the barrier to uniform reversal by the layered hexagonal structure, in meV per formula unit": {"r²SCAN+rVV10": -8.3, "r²SCAN": -8.3, "PBEsol": -11.2, "LDA": -13.2, "HSE06": -9.1, "methods_agree_on_the_sign": "yes"}, "the barrier on the lowest free path found, in meV per formula unit": {"r²SCAN+rVV10": -7.7, "r²SCAN": -7.5, "PBEsol": -7.5, "LDA": -7.9, "HSE06": -7.6, "methods_agree_on_the_sign": "yes"}, "the polarisation that reverses by the layered hexagonal structure, in μC/cm²": {"r²SCAN+rVV10": 0.0, "r²SCAN": -0.1, "PBEsol": 0.0, "LDA": -0.1, "methods_agree_on_the_sign": "too close to tell"}}, "r²SCAN+rVV10_structure_at_the_top_by_the_layered_hexagonal_structure": {"cell_A": [[10.227, 0.0, 0.0], [0.0, 11.809, 0.0], [0.0, 0.0, 8.858]], "fractional_positions": {"Zn": "0.9933 0.0010 0.9703; 0.1662 0.2496 0.9706; 0.9989 0.1681 0.2193; 0.1683 0.4166 0.2200; 0.0002 0.0037 0.4705; 0.1684 0.2475 0.4702; 0.9992 0.1681 0.7213; 0.1684 0.4163 0.7207; 0.0010 0.4999 0.9703; 0.1671 0.7500 0.9706; 0.9996 0.6671 0.2203; 0.1628 0.9182 0.2131; 0.0034 0.4993 0.4704; 0.1679 0.7527 0.4701; 0.0000 0.6671 0.7204; 0.1633 0.9184 0.7277; 0.3355 0.9978 0.9716; 0.5060 0.2476 0.9705; 0.3346 0.1658 0.2142; 0.4998 0.4143 0.2205; 0.5017 0.2480 0.4703; 0.3345 0.1653 0.7265; 0.4997 0.4141 0.7203; 0.3346 0.5006 0.9702; 0.5004 0.7530 0.9706; 0.3343 0.6680 0.2206; 0.5074 0.9197 0.2320; 0.3336 0.5010 0.4706; 0.4989 0.7502 0.4701; 0.3343 0.6682 0.7201; 0.5067 0.9196 0.7085; 0.6698 0.0003 0.9698; 0.8296 0.2500 0.9700; 0.6694 0.1588 0.2402; 0.8334 0.4169 0.2198; 0.8345 0.2532 0.4705; 0.6693 0.1589 0.7003; 0.8335 0.4171 0.7208; 0.6657 0.4998 0.9704; 0.8333 0.7521 0.9700; 0.6665 0.6666 0.2197; 0.8274 0.9178 0.2402; 0.6652 0.4990 0.4703; 0.8347 0.7452 0.4707; 0.6662 0.6665 0.7210; 0.8275 0.9178 0.7003", "Si": "0.3295 0.9980 0.4695", "O": "0.0003 0.0013 0.2201; 0.1701 0.2488 0.2224; 0.0017 0.1688 0.4685; 0.1701 0.4136 0.4689; 0.0011 0.0015 0.7176; 0.1703 0.2486 0.7154; 0.0012 0.1678 0.9691; 0.1683 0.4149 0.9689; 0.0021 0.4998 0.2183; 0.1672 0.7535 0.2228; 0.0051 0.6655 0.4688; 0.1848 0.9290 0.4685; 0.0023 0.4998 0.7194; 0.1673 0.7537 0.7150; 0.0027 0.6671 0.9689; 0.1700 0.9199 0.9694; 0.3307 0.9999 0.2566; 0.4982 0.2470 0.2238; 0.3315 0.1420 0.4686; 0.4970 0.4155 0.4688; 0.3303 0.0001 0.6808; 0.4975 0.2472 0.7140; 0.3335 0.1611 0.9694; 0.4992 0.4139 0.9690; 0.3342 0.5013 0.2169; 0.5003 0.7530 0.2240; 0.3318 0.6666 0.4688; 0.4637 0.9200 0.4691; 0.3341 0.5014 0.7209; 0.5001 0.7528 0.7137; 0.3337 0.6684 0.9690; 0.4925 0.9172 0.9685; 0.6664 0.9982 0.2004; 0.8336 0.2506 0.2174; 0.6691 0.1760 0.4697; 0.8351 0.4205 0.4688; 0.6660 0.9980 0.7368; 0.8342 0.2508 0.7202; 0.6671 0.1683 0.9677; 0.8336 0.4185 0.9689; 0.6653 0.4993 0.2191; 0.8331 0.7485 0.2173; 0.6649 0.6665 0.4687; 0.8513 0.9073 0.4697; 0.6652 0.4993 0.7186; 0.8331 0.7478 0.7204; 0.6640 0.6670 0.9690; 0.8367 0.9146 0.9676"}}, "run_times": ["one route's r²SCAN+rVV10 relaxations and elastic bands in our DFT code, with starts and steps from PET-MAD (95 atoms): 692 s on 8 vCPUs (AMD EPYC 9755).", "a search for paths with PET-MAD, and its r²SCAN+rVV10 saddles in our DFT code, 2 runs (95 atoms): 2,691 to 5,052 s each on 16 vCPUs (AMD EPYC 9755, Intel Xeon 6975P-C).", "r²SCAN+rVV10 single points in our DFT code, with a search for lower electronic states and Bader charges (95 atoms): 765 s on 8 vCPUs (AMD EPYC 9755).", "the phases, bands and saddle relaxed again in r²SCAN, in our DFT code, with steps from PET-MAD (95 atoms): 708 s on 8 vCPUs (AMD EPYC 9755).", "r²SCAN single points in our DFT code, with a search for lower electronic states (95 atoms): 179 s on 8 vCPUs (AMD EPYC 9755).", "the phases, bands and saddle relaxed again in PBEsol, in our DFT code, with steps from PET-MAD (95 atoms): 472 s on 8 vCPUs (AMD EPYC 9755).", "PBEsol single points in our DFT code, with a search for lower electronic states (95 atoms): 291 s on 8 vCPUs (AMD EPYC 9755).", "the phases, bands and saddle relaxed again in LDA, in our DFT code, with steps from PET-MAD (95 atoms): 463 s on 8 vCPUs (AMD EPYC 9755).", "LDA single points in our DFT code, with a search for lower electronic states (95 atoms): 180 s on 8 vCPUs (AMD EPYC 9755).", "HSE06 single points in our DFT code, with a search for lower electronic states (95 atoms): 40 s on one H100.", "r²SCAN+rVV10 single points in our DFT code, with a search for lower electronic states and Berry phases (95 atoms): 223 s on 8 vCPUs (AMD EPYC 9755).", "r²SCAN single points in our DFT code, with a search for lower electronic states and Berry phases (95 atoms): 229 s on 8 vCPUs (AMD EPYC 9755).", "PBEsol single points in our DFT code, with a search for lower electronic states and Berry phases (95 atoms): 173 s on 8 vCPUs (AMD EPYC 9755).", "LDA single points in our DFT code, with a search for lower electronic states and Berry phases (95 atoms): 207 s on 8 vCPUs (AMD EPYC 9755)."]}